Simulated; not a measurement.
{"formula": "Pd3Ag2As2", "space_group": "C2/m", "property": "plasma frequency and Fermi velocity", "method": {"name": "r²SCAN", "program": "The DFT code and BoltzTraP2 26.3.1", "known_error": "In our tests on 28 metals, its plasma frequencies missed the measured ones by 13% in the median and were mostly too high, most of all in the magnets Fe and FeSn, at 1.7 and 2.6 times the measured."}, "notes": ["BoltzTraP2 interpolated the bands from 11080 irreducible k-points. The sums over the Fermi surface are at 300 K, without spin–orbit coupling. The plasma frequency is Drude's, unscreened. All electrons are taken to have one mean free path λ, which isn't calculated. Correlations that make electrons heavier are left out."], "values": {"plasma_frequency_eV": 4.21, "rms_fermi_velocity_1e5_m_per_s": 6.09, "resistivity_times_mean_free_path_1e-16_ohm_m2": 18.1, "lowest_plasma_frequency_eV": 3.26, "highest_plasma_frequency_eV": 4.88, "resistivity_times_mean_free_path_along_best_axis_1e-16_ohm_m2": 14.4, "resistivity_times_mean_free_path_along_worst_axis_1e-16_ohm_m2": 27.2}, "structure": {"cell": {"a": 11.727, "b": 3.169, "c": 7.022, "beta": 114.47}, "sites": [["Pd", "2a", 0, 0, 0], ["Pd", "4i", 0.1349, 0, 0.4421], ["Ag", "4i", 0.4129, 0, 0.2643], ["As", "4i", 0.3165, 0, 0.7965]], "relaxed_in": "r²SCAN", "starting_structure": "a calculated one from the Alexandria database"}, "ground_state": {"method": "r²SCAN", "program": "dft", "energy_above_hull_meV_per_atom": 66, "magnetic_order": "none"}, "notes_on_the_results": {"notes": ["The plasma frequency is 4.88 eV at 9° from the normal to the bc plane, 4.32 along b and 3.26 at 9° from c, with a root mean square of 4.21. On their own k-mesh, these sums have 0.31 states per eV and atom at the Fermi level.", "The resistivity times λ is 14.4 × 10⁻¹⁶ Ω m² at 12° from the normal to the bc plane, 16.8 along b and 27.2 at 12° from c, with a harmonic mean of 18.1."]}, "run_times": {"this_property": ["r²SCAN single point with band energies, 18 runs (7 atoms, 432 k-points): from 11 s (bands at 205 k-points) to 29 s (bands at 1,385 k-points) on 16 vCPUs (AMD EPYC), summing to 5.8 min.", "BoltzTraP2, band interpolation and Boltzmann transport, 3 runs (7 atoms, 4 bands): from 7 s (205 irreducible k-points) to 12 s (1,326 irreducible k-points) on 4 vCPUs (AMD EPYC), summing to 27 s.", "BoltzTraP2, band interpolation and Boltzmann transport, 2 runs (7 atoms, 4 bands): 45 s (3,946 irreducible k-points) and 5.9 min (11,080 irreducible k-points) on 32 vCPUs (AMD EPYC).", "Together these used 5.1 vCPU-hours."]}}